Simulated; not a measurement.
{"formula": "Mn2TaTe6", "space_group": "C2/m", "property": "plasma frequency and Fermi velocity", "method": {"name": "r²SCAN+rVV10", "program": "The DFT code and BoltzTraP2 26.3.1", "known_error": "In our tests on 28 metals, its plasma frequencies missed the measured ones by 13% in the median and were mostly too high, most of all in the magnets Fe and FeSn, at 1.7 and 2.6 times the measured."}, "notes": ["BoltzTraP2 interpolated the bands from 706 irreducible k-points. The sums over the Fermi surface are at 300 K, without spin–orbit coupling. The plasma frequency is Drude's, unscreened. All electrons are taken to have one mean free path λ, which isn't calculated. Correlations that make electrons heavier are left out.", "These are the figures of the magnetic order that is given, and can change much with that order.", "The remaining notes are on the crystal's structure and ground state.", "r²SCAN+rVV10 can give a metal moments that are too large, or that the real one lacks, and can choose the wrong order."], "structure": {"cell": {"a": 14.414, "b": 3.827, "c": 9.206, "beta": 105.12}, "sites": [["Mn", "4i", 0.3338, 0, 0.6693], ["Ta", "2a", 0, 0, 0], ["Te", "4i", 0.0259, 0, 0.3076], ["Te", "4i", 0.305, 0, 0.3635], ["Te", "4i", 0.3558, 0, 0.9775]], "relaxed_in": "r²SCAN+rVV10", "starting_structure": "a calculated one from the Open Quantum Materials Database"}, "values": {"plasma_frequency_eV": 2.52, "rms_fermi_velocity_1e5_m_per_s": 4.11, "resistivity_times_mean_free_path_1e-16_ohm_m2": 34.4, "lowest_plasma_frequency_eV": 2.28, "highest_plasma_frequency_eV": 2.72, "resistivity_times_mean_free_path_along_best_axis_1e-16_ohm_m2": 30.2, "resistivity_times_mean_free_path_along_worst_axis_1e-16_ohm_m2": 40.4, "spin_polarisation_of_current_percent": 54}, "ground_state": {"method": "r²SCAN+rVV10", "program": "dft", "energy_above_hull_meV_per_atom": 37, "magnetic_order": "ferromagnetic"}, "notes_on_the_results": {"notes": ["The plasma frequency is 2.72 eV along b, 2.54 at 16° from the normal to the ab plane and 2.28 at 16° from a, with a root mean square of 2.52.", "The resistivity times λ is 30.2 × 10⁻¹⁶ Ω m² along b, 34.0 at 3° from the normal to the ab plane and 40.4 at 3° from a, with a harmonic mean of 34.4.", "The mean plasma frequency is 2.21 eV for the majority spin and 1.20 eV for the minority spin, which add in squares. In these sums the two spins have 0.32 and 0.07 states per eV and atom, with root-mean-square velocities of 4.02 and 4.49 × 10⁵ m/s. With one relaxation time, the current's spin polarisation is 54%, in favour of the majority spin."]}, "run_times": {"this_property": ["r²SCAN+rVV10 single point with band energies, 6 runs (9 atoms, 640 k-points, spin-polarised): from 41 s (bands at 104 k-points) to 64 s (bands at 320 k-points) on 16 vCPUs (AMD EPYC), summing to 5.6 min.", "BoltzTraP2, band interpolation and Boltzmann transport, 3 runs (9 atoms, 12 bands): from 6 s (104 irreducible k-points) to 7 s (706 irreducible k-points) on 4 vCPUs (Intel Xeon), summing to 19 s.", "Together these used 91 vCPU-minutes."]}}